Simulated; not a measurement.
{"formula": "MnTiO3", "space_group": "R-3", "property": "the optical frequencies, with the atoms that move in each", "method": {"name": "lattice dynamics at Γ, starting from the crystal as relaxed in HSEsol", "program": "our DFT code", "run_in": "HSEsol", "as_run": ["Our DFT code calculated the vibrations at Γ by perturbation theory in HSEsol, for the relaxed crystal, in its magnetic order. The force constants come from a coarser k-mesh than usual, on which soft polar vibrations come out too soft."], "in_general": "The harmonic frequencies at the zone centre of the primitive cell are calculated in the ground state's own method and magnetic order, for a metal or an insulator. They leave out the longitudinal shift, anharmonicity and the rest of the zone, so they can't show that a crystal is stable. Against 15 or more crystals' measurements, r²SCAN's and HSE06's highest frequency was typically 2 or 3% off, more if soft. Our DFT code gives the force constants, or VASP the forces on displaced atoms, from which our own scripts take them. The scripts impose the crystal's symmetry and the acoustic sum rule, and find the modes."}, "notes": ["Our DFT code calculated the vibrations at Γ by perturbation theory in HSEsol, for the relaxed crystal, in its magnetic order. The force constants come from a coarser k-mesh than usual, on which soft polar vibrations come out too soft."], "values": {"lowest_optical_vibration_at_Γ_in_cm⁻¹": 166, "highest_vibration_at_Γ_without_the_longitudinal_shift_in_cm⁻¹": 708}, "structure": {"cell": {"a": 5.082, "c": 14.139}, "sites": [["Mn", "6c", 0, 0, 0.1408], ["Ti", "6c", 0, 0, 0.3523], ["O", "18f", 0.0147, 0.3778, 0.9228]], "relaxed_in": "HSEsol", "starting_structure": "a measured one from the Crystallography Open Database"}, "notes_on_the_results": {"notes": ["Optical vibrations at Γ in cm⁻¹, each with the element that has the largest share of its kinetic energy: 166 (89% Mn), 197 (×2, 90% Mn), 212 (×2, 59% Mn), 223 (55% Mn), 244 (89% Ti), 268 (×2, 92% O), 295 (×2, 72% O), 345 (×2, 53% Ti), 362 (99% O), 381 (75% O), 418 (×2, 91% O), 481 (×2, 69% O), 485 (99% O), 505 (56% O), 522 (×2, 87% O), 612 (×2, 87% O), 707 (99% O), 708 (95% O). In a polar crystal these are the transverse frequencies.", "Each element's frequency in cm⁻¹, if one of its atoms moved in every primitive cell, all in step, with the other atoms held, as a root mean square over sites and directions: Mn 197, Ti 351 and O 457. The root mean square of all the frequencies at Γ, with the three acoustic ones as zero, is 397 cm⁻¹."]}, "run_times": {"this_calculation": ["Our DFT code, HSEsol DFPT Γ-point phonons with their ground state (10 atoms, 50 k-points, spin-polarised): 17 min on 16 vCPUs (Intel Xeon)."]}}